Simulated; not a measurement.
{"formula": "PaRu3", "space_group": "Pm-3m", "property": "optical response and colour of a metal", "method": {"name": "r²SCAN", "program": "dft", "known_error": "In our tests on 21 metals, its reflectance near 633 nm missed the measured one by 4 percentage points in the median, but by 19 to 28 in copper, TiN and AuAl₂, and in an earlier test by 38 in VN."}, "notes": ["The spectrum is that of independent particles, without local fields or spin–orbit coupling. The free electrons' damping isn't calculated, but taken as 0.1 eV. The transitions between bands are smeared by 0.1 eV, and their lifetimes, which would smooth peaks and dips, are left out.", "A reflectance is a flat surface's at normal incidence, and the colour is that of its mirror reflection in daylight. They and ε are means over polarisations. The film is free-standing and has that mean ε, and the sunlight is AM1.5G. The sphere is far smaller than the wavelength, and a value for a range is a mean over photon energy.", "Correlation, which makes the electrons of a narrow f band heavier, is left out, so the real plasma energies are probably lower. r²SCAN misplaces the f levels of Pa, so the transitions from or to them are unreliable.", "The lowest plasmon is taken as the first energy at which ε₁ rises through zero with an ε₂ under 2, or under 5 if that zero is sharp. The strongest peak of energy loss can lie far higher. Over 8 eV ε₁ often grazes zero, so the plasmon can be many eV wide, and another zero could have counted. Its energy hasn't been tested against measurement.", "The remaining notes are on the crystal's structure and ground state.", "Few compounds of Pa have been made, so a missing competing phase is likelier than usual.", "DFT can miss strong correlation in the 5f bands of protactinium, so the real states at the Fermi level may be quite different."], "caution": "The crystal's structure or ground state is in some doubt; see the notes after the results.", "structure": {"cell": {"a": 4.015}, "sites": [["Pa", "1a", 0, 0, 0], ["Ru", "3c", 0, 0.5, 0.5]], "relaxed_in": "r²SCAN", "starting_structure": "a calculated one from the Alexandria database"}, "values": {"unscreened_plasma_energy_of_free_electrons_eV": 6.72, "lowest_plasmon_eV": 11.9, "interband_onset_eV": null, "reflectance_percent": {"450 nm": 47, "550 nm": 67, "633 nm": 69, "650 nm": 69}, "permittivity_at_633_nm": {"ε1": -14, "ε2": 25}, "interband_ε2": {"0.5 eV": 29, "0.75 eV": 75, "1 eV": 91, "1.25 eV": 69, "1.5 eV": 35, "2 eV": 24, "3 eV": 14, "5 eV": 14}, "plasmonic_quality_−ε1/ε2_at_633_nm": 0.55, "colour_CIELAB": {"L*": 84, "a*": 0, "b*": 17, "C*": 17}, "sunlight_absorbed_by_an_opaque_piece_percent": 31, "daylight_through_a_10_nm_film_percent": 23, "absorption_of_a_small_sphere_in_water_um2_per_um3": {"400 to 700 nm": 15, "700 to 1350 nm": 2.3}, "mean_interband_ε2_from_800_to_2500_nm": 64}, "ground_state": {"method": "r²SCAN", "program": "dft", "energy_above_hull_meV_per_atom": 0, "magnetic_order": "none"}, "notes_on_the_results": {"notes": ["The mean ε₁ first rises through zero at 0.69 eV, but with an ε₂ of 63 that is too damped to count as a plasmon. The lowest zero that is sharp, or has little loss, is the plasmon at 11.90 eV.", "Up to 8 eV, the mean ε₂ of the transitions between bands has local peaks of 91 at 1.0 eV, 32 at 3.8 eV and 20 at 5.5 eV. It is already over 1 at 0.3 eV, the lowest energy that is looked at, so no onset is given. A clear window, in which it stays under 1 just above the plasmon, is looked for only where the plasmon lies under 5 eV.", "Between 0.5 and 5 eV, a small sphere of it in water absorbs with its most prominent peak at 2.47 eV, where its cross-section for each volume is 20 μm² per μm³ and ε is −3.3 + 13i. By 5 eV that cross-section has risen further, to 37. The sphere's plasmon needs ε₁ near −3.5 and a small ε₂.", "The remaining notes are on the crystal's structure and ground state.", "Learned potentials relaxed some other structures of this formula and put them higher, and DFT didn't calculate them, so one may still be lower."]}, "run_times": {"this_property": ["r²SCAN single point with independent-particle optics (4 atoms, 11×11×11 k-mesh, 80 bands, k·p interpolation between the k-points): 15 s on 4 vCPUs (AMD EPYC)."]}}